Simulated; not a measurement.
{"formula": "Ba2Pa2O7", "space_group": "Imma", "property": "electric field gradients and quadrupole couplings", "method": {"name": "r²SCAN", "program": "dft", "known_error": "In our tests on 74 crystals, 83 quadrupole couplings of various elements lay typically 10% from the measured ones, and within 25% four times in five, though small ones can be far off."}, "notes": ["The gradients are for atoms at rest. Vzz is the tensor's principal value of largest size. A coupling is the size of eQVzz/h, for the isotope's tabulated quadrupole moment Q (Stone, IAEA, INDC(NDS)-0833, 2021). A site's number counts its element's sites in the structure's order. The gradients are calculated with harder PAW data than usual, which can change the gradients at elements other than Pa by about a tenth.", "Spin–orbit coupling is left out, which can move the gradients at and beside Pa. In our tests it moved some heavy elements' by next to nothing, and Bi's in Bi₂Se₃ by over half.", "The remaining notes are on the crystal's structure and ground state.", "Few compounds of Pa have been made, so a missing competing phase is likelier than usual.", "Where empty 5f levels set the gap, that in r²SCAN can be far narrower than a hybrid functional's, and we haven't tested it against measurement.", "With spin–orbit coupling a gap in r²SCAN is usually too narrow, so it needn't be nearer the real one than the gap without."], "caution": "Some of these results are doubtful; see the notes after them.", "values": {"sites": {"Ba1": {"Vzz_1e21_V_per_m2": 14.5, "asymmetry": 0.87, "isotope": "137Ba", "quadrupole_coupling_size_MHz": 82.5, "highest_NQR_line_MHz": 46.1}, "Ba2": {"Vzz_1e21_V_per_m2": 14.8, "asymmetry": 0.44, "isotope": "137Ba", "quadrupole_coupling_size_MHz": 84.2, "highest_NQR_line_MHz": 43.4}, "Pa1": {"Vzz_1e21_V_per_m2": 53.7, "asymmetry": 0.04, "Vzz_axis": "at 66° to its shortest bond (to O)"}, "Pa2": {"Vzz_1e21_V_per_m2": -30.9, "asymmetry": 0.32, "Vzz_axis": "at 52° to its shortest bond (to O)"}, "O1": {"Vzz_1e21_V_per_m2": -1.33, "asymmetry": 0.57, "isotope": "17O", "quadrupole_coupling_size_MHz": 0.822, "highest_NQR_line_MHz": 0.233}, "O2": {"Vzz_1e21_V_per_m2": -0.93, "asymmetry": 0.66, "isotope": "17O", "quadrupole_coupling_size_MHz": 0.577, "highest_NQR_line_MHz": 0.161}, "O3": {"Vzz_1e21_V_per_m2": 1.02, "asymmetry": 0.15, "isotope": "17O", "quadrupole_coupling_size_MHz": 0.629, "highest_NQR_line_MHz": 0.188}}}, "structure": {"cell": {"a": 8.253, "b": 11.424, "c": 8.292}, "sites": [["Ba", "4a", 0, 0, 0], ["Ba", "4c", 0.25, 0.25, 0.25], ["Pa", "4b", 0, 0, 0.5], ["Pa", "4d", 0.25, 0.25, 0.75], ["O", "4e", 0, 0.25, 0.8381], ["O", "8h", 0, 0.0938, 0.2822], ["O", "16j", 0.2054, 0.1189, 0.5656]], "relaxed_in": "r²SCAN", "starting_structure": "a guess, made by putting other elements into another crystal's structure, and relaxing or resizing it with learned potentials"}, "ground_state": {"method": "r²SCAN", "program": "dft", "energy_above_hull_meV_per_atom": 0, "magnetic_order": "none"}, "notes_on_the_results": {"notes": ["Where the asymmetry is near 1, Vzz's sign and axis say little."]}, "run_times": {"this_property": ["r²SCAN single point with electric field gradients (22 atoms, 5×5×5 k-mesh, 800 eV cutoff): 1.9 min on 16 vCPUs (Intel Xeon)."]}}